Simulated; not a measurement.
{"film": "amorphous In–Zn oxide (In:Zn = 1:2)", "defect": "one H in an oxygen vacancy", "method": "Plane-wave PAW DFT in VASP 6.6.1, with the potentials In_d, Ga_d_GW, Zn, O and H, at 450 eV, in a periodic amorphous cell of about 72 metal atoms, made self-consistent at the one k-point (¼, ¼, ¼). Each run begins with a rough one in PBEsol, which in a charged cell gives a BRMIX warning, as it starts from neutral atoms. Every run is a single point at a structure that r²SCAN relaxed in our DFT code, in a cell that a learned potential had quenched. A defect's structure is a minimum from a search about one site. It needn't be the lowest there, nor its charge the stable one. The cell has one defect for about 100 O, and a uniform background cancels any charge. Its O are matched to the perfect film's by the least movement, which also names any vacant site, and a distance from the defect is from the nearest of that site and its H. r²SCAN and LAK are meta-GGAs, and HSE06 is a screened hybrid. A shift is a core electron's binding energy, as XPS sees it, less its element's mean in the perfect cell. An initial-state shift has no hole, and is that of the depth of r²SCAN's 1s level, for the metals too. A shift with the hole comes from the cost in total energy of taking an electron from one atom's O 1s, In 3d, Ga 2p or Zn 2p shell and out of the cell, while the valence electrons relax, without spin, and the atoms and the other core electrons are held. That cost less the 1s level's depth is set against its mean over eight O, or two atoms of that metal, drawn at random from the perfect cell, and the difference is added to the initial-state shift. A defect's cell is aligned with the perfect one on the levels of the half of the atoms that lie furthest from the defect. The atoms described are any hydroxyl's O, the nearest metal to any H on metal and, where electrons are trapped, the nearby metal or pair of metals whose spheres gain most s electrons in r²SCAN. Beside an H, those must also match the metals that hold the electrons in our DFT code. If that leaves no O or no metal, the most changed one is added, which is that within 4 Å whose 1s level the defect moves most, up or down. In, Ga and Zn count as bonded to O within 2.65, 2.35 and 2.5 Å, and to H within 2.45, 2.2 and 2.25, and H to O within 1.3.", "film's_making": "The film is modelled by 7 cubic, periodic and stoichiometric cells of 156 atoms, with no surface and no hydrogen of their own. A learned potential cooled each from a melt, at 10 K/ps from 1,900 to 700 K, at no pressure. 1 more of this film's cells was dropped for beginning to crystallise. r²SCAN relaxed the cells to zero pressure, though a cube keeps a shear stress of about 1 GPa, and aged them: it put a vacancy (neutral, and +2) or a proton at each O, or a hydride beside each metal atom, relaxed, undid that and relaxed again, and kept any form that was over 0.04 eV lower with no O–O or metal–metal bond. A wider search can still find lower ones. A sputtered or ALD film isn't made so, and its structure may differ.", "known_errors": "An initial-state shift can have the wrong sign beside a defect: in our first 450 or so defects, r²SCAN's hole added 0.4 to 1.0 eV at a hydroxyl, and took 0.3 to 1.0 eV from a metal with trapped electrons, 0.2 ± 0.1 from a hydride's metal and 0.1 ± 0.2 from an O beside a vacancy. Beside a charged defect that was alone, with no free carriers, the shifts would be roughly 0.2 eV higher for each positive charge and lower for each negative one, which can be 100% of them, and that isn't added. The few drawn atoms leave the zero of the shifts with a hole unsure by about 0.04 eV, or 8% of a shift of 0.5 eV. In five defects' cells, a cutoff of 600 eV or four k-points moved r²SCAN's shifts by at most 0.01 eV, or 2% of their mean size. Between gases, such shifts were within about 5% of those of PySCF with all electrons, though each metal had only two or three gases. No larger cell was tried, and no second code has repeated a film.", "lab_check": "Against hydroxyls' measured O 1s shifts in eight crystalline hydroxides and oxyhydroxides, r²SCAN's were 14% (0.16 eV) off on average, mostly too small, which passes our bar of 25%. LAK's and HSE06's were 12% off. In amorphous InGaZnO₄, ZnGa₂O₄ and ZnAl₂O₄, seven separations of O 1s from a metal's line, less the same in that metal's own oxide, were 92% (0.23 eV) off in r²SCAN, which misses that bar, though the sources themselves scatter by 0.1 to 0.3 eV. The shifts of metal–metal bonds in GaSe and InSe had the right sign and were 33% too small, but are too few for a test. No shift at a vacancy or a hydride was checked.", "series": "XPS shifts: single H atoms in oxygen vacancies in amorphous In–Zn oxide (In:Zn = 1:2)", "cell": {"name": "cell 4, site 102", "atoms_with_no_defect": "In24 Zn48 O84", "side_Å": 12.48, "film's_density_g/cm³": 6.17}, "charge": "−1", "hydrogen_is": "H on metal", "metals_about_the_vacant_site_in_the_perfect_film": "Zn5", "atoms_within_4_Å_of_the_defect_or_described_below,_by_their_numbers_in_this_cell,_xyz_in_Å": "the vacant site: -0.38 -0.89 -0.06; H 155: 0.00 0.00 0.00; Zn 26: 1.53 -0.31 0.47; Zn 31: -0.23 1.06 -1.31; Zn 53: -2.01 -1.40 -0.57; Zn 40: -0.04 -2.78 -0.07; Zn 58: -0.94 -1.07 2.05; O 128: -0.11 2.47 0.11; O 152: 1.01 -1.21 2.17; O 132: 1.03 0.24 -2.49; O 87: -2.97 0.17 0.10; O 134: -1.74 -1.52 -2.61; In 16: -1.96 2.01 0.99; O 79: -1.52 0.70 2.57; O 148: 2.47 1.05 1.55; O 136: 1.78 -3.36 0.04; O 124: -1.73 -2.80 2.24; O 106: -1.78 1.63 -2.29; O 100: 3.21 -0.74 -0.47; In 5: 0.28 -1.73 -3.24; Zn 29: 1.44 2.74 1.36; O 109: -3.04 -3.13 -0.52; O 147: -0.57 -4.68 0.03; In 22: 1.81 0.30 3.53", "about_this_form": ["In r²SCAN this form's highest filled level lies over the conduction edge or within 0.3 eV of it, so in a larger cell the band may take its electrons.", "Its H is bonded as at charge +1, and metals nearby trap the two further electrons. Except in Ga-rich films with no In, such forms nearly always lie over their site's form at +1 in HSE06, even with the Fermi level at the conduction edge."], "atoms": [{"line": "O 1s of atom 147", "is": "the most changed O within 4 Å", "neighbours_(and_how_many_O_each_metal_has)": "Zn at 1.89 Å (5 O), Zn at 1.98 Å (2 O), Zn at 2.01 Å (5 O), In at 2.16 Å (6 O)", "from_the_defect_Å": 3.8, "in_the_perfect_film": "Zn at 1.89 Å (5 O), Zn at 1.91 Å (3 O), Zn at 2.02 Å (4 O), In at 2.20 Å (6 O)", "moved_from_there_Å": 0.13, "initial-state_shift_in_r²SCAN_eV": -0.34, "of_which_the_change_from_the_perfect_film_eV": -0.26, "shift_with_the_hole_eV": {"r²SCAN": -0.35, "LAK": -0.43, "HSE06": -0.47}}, {"line": "Zn 2p of atom 26", "is": "the nearest metal to an H on metal", "neighbours": "O at 1.97, 1.98 and 1.99 Å; H at 1.63 Å; nearest metal Zn at 2.85 Å", "from_the_defect_Å": 1.63, "in_the_perfect_film": "O at 1.97, 1.99, 2.00 and 2.07 Å; nearest metal Zn at 2.77 Å", "moved_from_there_Å": 0.18, "initial-state_shift_in_r²SCAN_eV": 0.55, "of_which_the_change_from_the_perfect_film_eV": 0.21, "shift_with_the_hole_eV": {"r²SCAN": 0.12, "LAK": 0.06, "HSE06": 0.04}}, {"line": "Zn 2p of atom 40", "is": "a metal with a share of the trapped electrons", "neighbours": "O at 1.91 and 1.98 Å; nearest metal Zn at 2.46 Å", "from_the_defect_Å": 1.92, "in_the_perfect_film": "O at 1.91, 1.91 and 1.93 Å; nearest metal Zn at 2.77 Å", "moved_from_there_Å": 0.24, "s_electrons_gained_in_r²SCAN": 0.12, "initial-state_shift_in_r²SCAN_eV": 0.92, "of_which_the_change_from_the_perfect_film_eV": 0.16, "shift_with_the_hole_eV": {"r²SCAN": -0.22, "LAK": -0.31, "HSE06": -0.41}}, {"line": "Zn 2p of atom 53", "is": "a metal with a share of the trapped electrons", "neighbours": "O at 1.96, 2.02 and 2.06 Å; nearest metal Zn at 2.46 Å", "from_the_defect_Å": 1.78, "in_the_perfect_film": "O at 1.92, 1.97, 2.00 and 2.07 Å; nearest metal Zn at 2.89 Å", "moved_from_there_Å": 0.38, "s_electrons_gained_in_r²SCAN": 0.06, "initial-state_shift_in_r²SCAN_eV": 0.7, "of_which_the_change_from_the_perfect_film_eV": 0.41, "shift_with_the_hole_eV": {"r²SCAN": -0.17, "LAK": -0.25, "HSE06": -0.31}}], "other_atoms_within_4_Å": {"columns": "the atom (and its neighbours), its distance from the defect in Å, its initial-state shift in r²SCAN, and the change in that from the perfect film, in eV", "rows": ["Zn 31 (3 O and 1 H, was 4 O) 1.70 0.45 0.33", "Zn 58 (3 O, was 4 O) 2.19 0.70 0.46", "O 128 (InZn3) 2.48 0.06 -0.23", "O 152 (InZn3) 2.65 -0.03 0.17", "O 132 (In2Zn2) 2.71 -0.26 -0.14", "O 87 (In2Zn2) 2.81 0.17 0.08", "O 134 (In3Zn) 2.95 0.17 -0.07", "In 16 (5 O) 2.98 0.27 0.04", "O 79 (In2Zn2) 3.07 0.14 0.01", "O 148 (In2Zn2) 3.09 -0.41 -0.07", "O 136 (InZn3) 3.28 -0.39 0.08", "O 124 (Zn4) 3.28 -0.10 0.07", "O 106 (InZn2) 3.33 -0.51 0.01", "O 100 (In2Zn2) 3.33 0.26 0.02", "In 5 (5 O) 3.35 -0.03 -0.04", "Zn 29 (4 O) 3.38 -0.21 -0.01", "O 109 (In2Zn2) 3.51 -0.08 -0.19", "In 22 (6 O) 3.98 0.23 0.03"]}, "initial-state_shifts_in_r²SCAN_of_the_cell's_83_O": {"mean_change_from_the_perfect_film_of_the_13_within_4_Å_eV": -0.04, "greatest_eV": {"here": 0.52, "at_the_same_sites_in_the_perfect_film": 0.54}, "number_over_+0.8_eV": {"here": 0, "at_the_same_sites_in_the_perfect_film": 0}}, "rough_addition_to_the_shifts_beside_the_defect_if_it_were_alone,_with_no_background_or_free_carriers,_as_a_point_charge_in_the_film's_calculated_static_permittivity_eV": -0.19, "mean_seconds_for_one_hole_on_16_vCPUs,_with_the_last_two_starting_from_r²SCAN's_orbitals": {"the start in PBEsol": 245, "r²SCAN": 499, "LAK": 470, "HSE06": 2353}, "run_times": ["r²SCAN ground state, with core levels and field gradients, in VASP, 2 runs (156 atoms): 594 to 675 s each on 16 vCPUs (AMD EPYC, Intel Xeon).", "single points with a core hole in r²SCAN, then LAK, then HSE06, in VASP, 4 runs (156 atoms): 3,232 to 4,140 s each on 16 vCPUs (AMD EPYC, Intel Xeon).", "LAK ground state, with core levels and field gradients, in VASP (156 atoms): 583 s on 16 vCPUs (AMD EPYC).", "HSE06 ground state, with core levels and field gradients, in VASP (156 atoms): 2,998 s on 16 vCPUs (AMD EPYC)."]}